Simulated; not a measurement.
{"formula": "Fe2(SO4)3", "space_group": "P2_1/c", "property": "band gap", "method": {"name": "HSE06, without phonons or spin–orbit coupling", "program": "dft", "known_error": "In our tests on 44 magnetic insulators of 3d metals, HSE06 missed the measured gap, mostly an edge of absorption, by 0.7 eV on average, and was usually too wide."}, "notes": ["The least direct gap is taken within one spin.", "HSE06's band edges were sought on its k-mesh, at points where the ground state's bands lie at or near their edges, and where its own levels pointed to a narrower gap. So a place that symmetry doesn't fix is usually taken from those bands, and is only rough.", "Excitations within a partly filled d shell can absorb light far below this gap.", "Coordinates of k are in the reciprocal axes of the conventional cell.", "The remaining notes are on the crystal's structure and ground state.", "r²SCAN+U can choose the wrong magnetic order, or give one to a crystal that really has none."], "caution": "The crystal's structure or ground state is in some doubt; see the notes after the results.", "values": {"band_gap_eV": 3.67, "gap_type": "between opposite spins", "valence_top_at": "near k = (0.2, 0.02, −0.69)", "conduction_bottom_at": "near k = (0.32, 0, −0.1)", "least_direct_gap_eV": 3.69, "least_direct_gap_at": "zone-boundary point k = (0.5, 0, 0)", "sizes_of_the_largest_moments_within_atomic_spheres_μB": {"Fe": 4.1}}, "measured": ["Measured: ordered moment 4.52 μB (monoclinic, for Fe, 4.2 K, both Fe sites constrained equal, powder neutron diffraction).", "Measured: ordered moment 4.52 μB (monoclinic, for Fe, neutron diffraction)."], "structure": {"cell": {"a": 8.328, "b": 8.586, "c": 14.247, "beta": 124.97}, "sites": [["Fe", "4e", 0.1323, 0.0338, 0.3835], ["Fe", "4e", 0.3683, 0.0344, 0.1152], ["S", "4e", 0.0364, 0.6159, 0.6453], ["S", "4e", 0.2552, 0.1197, 0.6511], ["S", "4e", 0.4567, 0.7477, 0.9946], ["O", "4e", 0.0343, 0.7269, 0.1859], ["O", "4e", 0.1077, 0.5029, 0.7388], ["O", "4e", 0.1177, 0.0814, 0.6811], ["O", "4e", 0.1633, 0.0898, 0.529], ["O", "4e", 0.1651, 0.0735, 0.9496], ["O", "4e", 0.1685, 0.6121, 0.6074], ["O", "4e", 0.2666, 0.6724, 0.9485], ["O", "4e", 0.3023, 0.213, 0.1758], ["O", "4e", 0.3843, 0.1343, 0.4382], ["O", "4e", 0.4336, 0.0235, 0.7194], ["O", "4e", 0.4594, 0.6902, 0.3989], ["O", "4e", 0.4853, 0.627, 0.5734]], "relaxed_in": "r²SCAN+U (U = 2.5 eV on Fe)", "starting_structure": "a measured one from the Crystallography Open Database"}, "ground_state": {"method": "r²SCAN+U", "program": "dft", "energy_above_hull_meV_per_atom": 0, "band_gap_eV": 2.54, "magnetic_order": "ferrimagnetic"}, "notes_on_the_results": {"notes": ["The valence top is in the spin of the negative moments, and the conduction bottom in the other.", "At their nearest, the two edges' k-points lie 0.18 Å⁻¹ apart.", "The remaining notes are on the crystal's structure and ground state.", "Its volume ends 6% larger than in the measured structure from which it began, which is beyond the usual error.", "Its opposed Fe moments are equal, as in an antiferromagnet, and it counts as ferrimagnetic only because no symmetry relates their sites."]}, "run_times": {"this_property": ["HSE06 single point with band energies (68 atoms, 8 k-points, bands at 10 k-points, spin-polarised): 13 min on 32 vCPUs (Intel Xeon)."]}}